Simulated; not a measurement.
{"formula": "K3Pr(PO4)2", "space_group": "P2_1/m", "property": "band gap under pressure", "method": {"name": "r²SCAN, from cells of slightly less and more volume with the shape and atoms relaxed, at 0 K", "program": "our DFT code", "known_error": "In our tests of r²SCAN on nine mostly stiff crystals without moments, the gap's dE/d ln V was on average 1.0 eV from the measured one and its dE/dP 7 meV per GPa, though a soft crystal's error per GPa can be many times that; none of those tests used our PAW files with 4f in the core."}, "notes": ["With 4f held in the core, the band edges are those of the other electrons, and the real crystal may have a 4f level between them.", "The remaining notes are on the crystal's structure and ground state.", "Pr is calculated as trivalent, with its 4f electrons held in the core, so their moment and levels are left out. Its PAW file is pslibrary's, regenerated with an added f projector that was set by agreement with VASP.", "Pr's filled 4f level can really lie above the anions' bands, and narrow the gap greatly.", "The gap in r²SCAN is usually too narrow, unless a real 4f level lies inside it."], "values": {"gap_slope_with_pressure_meV_per_GPa": 35.8, "gap_slope_with_log_volume_eV": -1.99, "least_direct_gap_slope_with_log_volume_eV": -1.96, "hydrostatic_bulk_modulus_GPa": 55.7}, "structure": {"cell": {"a": 7.459, "b": 5.655, "c": 9.596, "beta": 90.76}, "sites": [["K", "2e", 0.0085, 0.25, 0.1897], ["K", "2e", 0.3003, 0.25, 0.9171], ["K", "2e", 0.8625, 0.25, 0.5951], ["Pr", "2e", 0.5073, 0.25, 0.2932], ["P", "2e", 0.3005, 0.25, 0.5749], ["P", "2e", 0.7374, 0.25, 0.9148], ["O", "2e", 0.216, 0.25, 0.4265], ["O", "2e", 0.5063, 0.25, 0.5576], ["O", "2e", 0.6805, 0.25, 0.0694], ["O", "2e", 0.9408, 0.25, 0.901], ["O", "4f", 0.2421, 0.0268, 0.6548], ["O", "4f", 0.3418, 0.5276, 0.1578]], "relaxed_in": "r²SCAN", "starting_structure": "a calculated one from the Materials Project"}, "ground_state": {"method": "r²SCAN", "program": "our DFT code", "energy_above_hull_meV_per_atom": 0, "band_gap_eV": 5.55, "magnetic_order_without_4f_moments": "none"}, "notes_on_the_results": {"notes": ["With 2% less and more volume (steps of 0.02 in ln V), and the shape and atoms relaxed, the pressure changes by +1.19 and −1.04 GPa, which is a bulk modulus of 55.7 GPa. Each 1% of volume changes a by 0.43%, b by 0.37% and c by 0.21%, and the angles too.", "The r²SCAN gap changes by +39 meV when squeezed and by −41 meV when stretched, so dE/d ln V is −1.99 eV and dE/dP is 35.8 meV per GPa.", "The least direct gap changes by +38 meV when squeezed and by −40 meV when stretched, so its dE/d ln V is −1.96 eV and its dE/dP is 35.1 meV per GPa."]}, "run_times": {"this_property": ["Our DFT code, r²SCAN relaxation in a fixed cell, 9 runs (28 atoms, 90 k-points): from 23 s (3 steps) to 38 s (6 steps) on 16 vCPUs (AMD EPYC), summing to 4.4 min.", "Our DFT code, r²SCAN single point with band energies, 3 runs (28 atoms, 24 k-points, bands at 34 k-points): 9 to 11 s each on 16 vCPUs (AMD EPYC), summing to 29 s.", "Together these used 78 vCPU-minutes."]}}